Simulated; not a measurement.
{"conductor": "Cu (fcc)", "grain_boundary": "asymmetric 52.2° boundary (3 -4 0)/(2 -11 10) (Σ75)", "guest": "H", "series": ["One H atom in each repeat of the asymmetric 52.2° boundary (3 -4 0)/(2 -11 10) (Σ75) of Cu (fcc)"], "method_of_the_energies": "Plane-wave PAW DFT in our DFT code, at 0 K, without vibrations or spin–orbit coupling. The periodic cell has 251 atoms, and two boundaries about 15 Å apart, which an inversion makes alike. r²SCAN relaxed its atoms (to 0.015 eV/Å, on a coarser mesh, and without the program's test for saddles) and its third vector. The energies are single points on a mesh of 20 k-points in the whole zone, in a single layer along the normal, with a Gaussian smearing of 0.15 eV extrapolated to none, and with the search for lower electronic states on. Those in PBEsol and RPBE are on r²SCAN's structures, scaled evenly to each method's own bulk volume. The plane waves fade out smoothly around 540 eV in r²SCAN, 510 eV in PBEsol and 510 eV in RPBE. The segregation energy is the cost of moving the guest to the boundary from the perfect crystal, so a negative one favours the boundary. In the perfect crystal the guest has the lowest of 3 forms that r²SCAN relaxed, in holes that a learned potential proposed or in an atom's place. That cell is fixed, and has 144 sites and 78 k-points. Any of the host's atoms that are gained or lost count at the bulk's energy. The clean boundary has the same cutoffs and k-points.", "method_of_the_resistance": "Landauer transmission at zero bias between two semi-infinite perfect crystals, from plane-wave PAW DFT in our DFT code, in r²SCAN, PBEsol and LAK (the meta-GGA of Lebeda, Aschebrock and Kümmel), all on one structure. The junction's potential comes from a slab of 379 atoms, with about 15 Å or more of each crystal, k-points that span 38 Å or more, a Gaussian smearing of 0.1 eV and no search for lower electronic states. Each crystal's potential comes from a bulk run of its own. The plane waves fade out smoothly around 540 eV in r²SCAN, 510 eV in PBEsol and 570 eV in LAK. The conductance per area, G, is averaged over the electrons' energies at 300 K, with the atoms at rest, and is summed over 62 inequivalent k-points in r²SCAN, on a fixed mesh of 12×10. With G₁ and G₂ the perfect crystals' ballistic conductances, the specific resistance is 1/G − (1/G₁ + 1/G₂)/2, a formula that takes the arriving electrons' directions to be randomised. 1 fΩ m² is 10⁻¹⁵ Ω m². The junction is one boundary of the periodic cell, cut midway to the next on each side, and not relaxed again. The program's second, refined self-consistent run was left out.", "structure_found_by": "The clean boundary is the lowest that r²SCAN relaxed after a search on learned potentials. The learned potential PET-MAD relaxed one H atom in each of 176 of the boundary's holes, which gave 151 unlike sites that lie within 4 Å of its plane and beside a disturbed atom. This series takes that potential's three lowest, and others spread evenly over its ranks. This one was number 3 from the lowest, and r²SCAN relaxed it, with no annealing. The guests repeat with the cell.", "tests": "For three lone O and C atoms at such boundaries in Ru and Cu, finer meshes at the boundary changed the segregation energy by at most 0.025 eV (2.5%). A finer sum over k-points, with 15 Å of each crystal in place of 11, changed the added resistance by at most 3% of itself. Thicker grains weren't tested with a guest. Without one, grains about 1.7 times as thick changed the resistance by 7% in MoSi2, by 4% in Cu and by under 2% in seven other conductors. On 15 ordered grain boundaries in 11 conductors, 25 Å of each crystal in the slab changed the resistance by at most 0.5%. As a second code, SIESTA with TBtrans repeated 21 of our smaller general boundaries and faults in PBEsol, on the same structures and by the same formula. Of those, 9 had guests, and all were drawn at random. Our DFT code's whole resistance differed from SIESTA's by a median 0.9%, and by at most 19%.", "lab_check": "We found no usable measurement of what a known amount of an impurity adds to a boundary's resistance. On elemental metals' clean boundaries this method missed its lab check, as in earlier studies, since real polycrystals resisted up to several times as much. These energies haven't been compared with measurements.", "geometry": {"chosen": "At random, from the boundaries with unlike planes on the two sides that fit a small periodic cell, are turned by over 15° and lie over 10° from a symmetric one, leaving out those near Σ3 to Σ11. It stands for a general boundary, but isn't a draw from a real film's.", "lower grain": {"plane": "(3 -4 0)", "along_x": "[4 3 1]"}, "upper grain": {"plane": "(2 -11 10)", "along_x": "[5 0 -1]"}, "disorientation_deg": 52.2, "that_smallest_equivalent_rotation's_axis_from_the_boundary's_normal_deg": 90, "sigma": 75, "largest_strain_of_either_grain_in_the_plane_percent": 0.0, "r²SCAN_lattice_constants_A": [3.576, 3.576, 3.576]}, "doubts": ["Some of these results are doubtful; see the notes after them."], "guests_per_nm2": 1.04, "segregation_energy_eV": {"r²SCAN": -0.26, "PBEsol": -0.2, "RPBE": -0.21}, "resistance": {"r²SCAN": {"specific_resistance_fOhm_m2": 0.198, "conductance_per_fOhm_m2": 0.9487, "perfect_crystal's_ballistic_conductance_per_fOhm_m2": 1.17, "percent_of_channels_reflected": 18.8, "percent_that_must_reflect_for_want_of_a_channel_at_the_same_wavevector_of_this_cell": 3.0, "change_in_the_resistance_on_every_other_k_point_percent": 0.2}, "PBEsol": {"specific_resistance_fOhm_m2": 0.195, "conductance_per_fOhm_m2": 0.9518, "perfect_crystal's_ballistic_conductance_per_fOhm_m2": 1.17, "percent_of_channels_reflected": 18.6, "percent_that_must_reflect_for_want_of_a_channel_at_the_same_wavevector_of_this_cell": 3.0, "change_in_the_resistance_on_every_other_k_point_percent": 0.2}, "LAK": {"specific_resistance_fOhm_m2": 0.205, "conductance_per_fOhm_m2": 0.9413, "perfect_crystal's_ballistic_conductance_per_fOhm_m2": 1.17, "percent_of_channels_reflected": 19.3, "percent_that_must_reflect_for_want_of_a_channel_at_the_same_wavevector_of_this_cell": 3.0, "change_in_the_resistance_on_every_other_k_point_percent": -0.3}}, "its_range_across_methods_as_percent_of_their_mean": 4.9, "resistivity_that_one_such_boundary_across_a_line_every_10_nm_would_add_uOhm_cm": {"r²SCAN": 1.98, "PBEsol": 1.95, "LAK": 2.05}, "the_clean_boundary": {"r²SCAN_energy_J_m2": 0.93, "specific_resistance_fOhm_m2": {"r²SCAN": 0.196, "PBEsol": 0.195, "LAK": 0.202}}, "added_resistance": {"fOhm_m2": {"r²SCAN": 0.002, "PBEsol": 0.0, "LAK": 0.003}, "as_percent_of_the_clean": {"r²SCAN": 1.1, "PBEsol": 0.0, "LAK": 1.5}, "agreement": "It's within our margin of 1.5% in some of the methods.", "fOhm_m2_on_every_other_k_point": {"r²SCAN": 0.0, "PBEsol": -0.002, "LAK": 0.001}}, "the_boundary": {"about": "In r²SCAN, against the perfect crystal with as many atoms. An atom is disturbed if its dozen or so nearest neighbours lie, as a root mean square, over 0.25 Å from their places on either side. Those counts, the distances and the holes are of the host's atoms alone. A guest's neighbours reach to 1.25 times its shortest bond to another element, allowing for the atoms' sizes.", "guests": [{"height_over_the_boundary's_plane_A": 0.1, "neighbours_A": [["Cu", 1.71], ["Cu", 1.72], ["Cu", 1.72], ["Cu", 1.73]], "Voronoi_volume_A3": 7.7, "Bader_charge_e": -0.28}], "the_guest_in_the_bulk": {"sort": "an added atom", "neighbours_A": [["Cu", 1.83], ["Cu", 1.83], ["Cu", 1.83], ["Cu", 1.83], ["Cu", 1.83], ["Cu", 1.83]], "Voronoi_volume_A3": 6.1, "Bader_charge_e": -0.28}, "farthest_that_a_host_atom_moved_A": 0.16, "with_the_guests": {"repeat's_area_A2": 95.9, "excess_volume_A3_per_A2": 0.23, "disturbed_atoms_per_nm2": 37.5, "thickness_of_their_layer_A": 5.9, "change_in_pairs_within_3.05_A_per_nm2": {"Cu–Cu": -13.6}, "shortest_distances_A": {"Cu–Cu": {"here": 2.29, "in_the_bulk": 2.53}}, "roomiest_hole's_distance_to_its_atoms_A": {"here": 2.01, "in_the_bulk": 1.79}}, "clean": {"repeat's_area_A2": 95.9, "excess_volume_A3_per_A2": 0.21, "disturbed_atoms_per_nm2": 38.6, "thickness_of_their_layer_A": 5.9, "change_in_pairs_within_3.05_A_per_nm2": {"Cu–Cu": -10.4}, "shortest_distances_A": {"Cu–Cu": {"here": 2.29, "in_the_bulk": 2.53}}, "roomiest_hole's_distance_to_its_atoms_A": {"here": 2.0, "in_the_bulk": 1.79}}}, "structure": {"repeat_in_the_plane_A": [[9.1162, 0.0, 0.0], [2.1037, 10.5187, 0.0]], "lower_crystal": {"fills_the_heights_below_A": -0.179, "vectors_A": [[0.7012, 3.5062, 0.0], [-8.415, 3.5062, 0.0], [-2.4544, 0.4909, 0.3576]], "atoms_A": [["Cu", 9.817, 3.506, 0.0]]}, "atoms_between_A": [["Cu", 0.696, 3.502, -0.011], ["Cu", 0.0, 0.0, 0.0], ["Cu", 1.408, 7.016, 0.011], ["Cu", 8.062, 7.503, 0.358], ["Cu", 6.656, 0.49, 0.369], ["Cu", 7.362, 4.001, 0.373], ["Cu", 5.608, 7.992, 0.709], ["Cu", 4.202, 0.98, 0.715], ["Cu", 4.91, 4.493, 0.719], ["Cu", 2.451, 4.984, 1.051], ["Cu", 1.748, 1.467, 1.061], ["Cu", 3.152, 8.486, 1.064], ["Cu", 8.398, 1.959, 1.433], ["Cu", 9.806, 8.976, 1.435], ["Cu", 9.118, 5.481, 1.439], ["Cu", 5.955, 2.462, 1.791], ["Cu", 7.348, 9.456, 1.792], ["Cu", 6.663, 5.969, 1.799], ["Cu", 4.202, 6.459, 2.125], ["Cu", 4.894, 9.943, 2.144], ["Cu", 3.505, 2.951, 2.146], ["Cu", 1.037, 3.438, 2.455], ["Cu", 2.432, 10.44, 2.487], ["Cu", 1.749, 6.958, 2.509], ["Cu", 8.408, 7.44, 2.87], ["Cu", 7.719, 3.955, 2.872], ["Cu", 6.978, 0.399, 2.885], ["Cu", 4.536, 0.898, 3.198], ["Cu", 5.94, 7.914, 3.223], ["Cu", 5.268, 4.448, 3.241], ["Cu", 2.794, 4.932, 3.522], ["Cu", 2.094, 1.385, 3.544], ["Cu", 3.484, 8.408, 3.578], ["Cu", 8.72, 1.88, 3.903], ["Cu", 10.139, 8.898, 3.945], ["Cu", 9.48, 5.44, 3.947], ["Cu", 6.3, 2.412, 4.256], ["Cu", 7.663, 9.343, 4.322], ["Cu", 7.033, 5.94, 4.338], ["Cu", 4.53, 6.397, 4.627], ["Cu", 3.875, 2.897, 4.649], ["Cu", 5.216, 9.842, 4.669], ["Cu", 1.364, 3.355, 4.863], ["Cu", 2.753, 10.365, 4.955], ["Cu", 2.095, 6.91, 5.064], ["Cu", 8.081, 3.929, 5.362], ["Cu", 7.271, 0.282, 5.411], ["Cu", 8.766, 7.38, 5.415], ["Cu", 4.846, 0.822, 5.615], ["Cu", 6.22, 7.81, 5.784], ["Cu", 5.687, 4.469, 5.793], ["Cu", 3.088, 4.819, 5.949], ["Cu", 2.463, 1.321, 6.013], ["Cu", 3.786, 8.355, 6.161], ["Cu", 8.985, 1.784, 6.351], ["Cu", 9.832, 5.387, 6.491], ["Cu", 10.417, 8.861, 6.495], ["Cu", 6.62, 2.324, 6.643], ["Cu", 7.924, 9.178, 6.914], ["Cu", 7.507, 6.057, 7.046], ["Cu", 4.629, 6.263, 7.114], ["Cu", 1.573, 3.187, 7.205], ["Cu", 4.309, 3.014, 7.213], ["Cu", 5.482, 9.818, 7.265], ["Cu", 3.091, 10.388, 7.35], ["Cu", 2.302, 6.987, 7.706], ["Cu", 8.274, 3.759, 7.801], ["Cu", 5.205, 0.74, 7.92], ["Cu", 7.589, 0.288, 8.04], ["Cu", 6.108, 7.703, 8.313], ["Cu", 2.845, 4.725, 8.354], ["Cu", 2.907, 1.526, 8.498], ["Cu", 6.026, 4.813, 8.505], ["Cu", 9.212, 7.857, 8.532], ["H", 2.029, 10.179, 8.682], ["Cu", 9.658, 5.456, 8.971], ["Cu", 6.482, 2.465, 8.998], ["Cu", 3.842, 8.609, 9.013], ["Cu", 0.918, 3.007, 9.439], ["Cu", 4.201, 6.229, 9.546], ["Cu", 7.434, 9.3, 9.588], ["Cu", 1.096, 0.507, 9.61], ["Cu", 4.345, 3.524, 9.785], ["Cu", 7.55, 6.501, 9.829], ["Cu", 4.744, 1.145, 10.125], ["Cu", 10.509, 9.519, 10.154], ["Cu", 7.893, 4.082, 10.222], ["Cu", 1.946, 7.093, 10.242], ["Cu", 8.219, 1.605, 10.416], ["Cu", 5.141, 10.119, 10.718], ["Cu", 2.308, 4.643, 10.719], ["Cu", 5.59, 7.722, 10.806], ["Cu", 2.611, 2.095, 10.932], ["Cu", 5.801, 5.135, 11.08], ["Cu", 8.909, 8.091, 11.233], ["Cu", 6.532, 0.142, 11.348], ["Cu", 6.149, 2.676, 11.414], ["Cu", 9.304, 5.646, 11.512], ["Cu", 3.348, 8.68, 11.641], ["Cu", 9.639, 3.164, 11.848], ["Cu", 0.862, 0.653, 11.949], ["Cu", 3.726, 6.214, 11.981], ["Cu", 6.889, 9.223, 12.261], ["Cu", 4.029, 3.693, 12.279], ["Cu", 7.21, 6.684, 12.415], ["Cu", 4.387, 1.194, 12.461], ["Cu", 7.548, 4.213, 12.727], ["Cu", 10.354, 9.665, 12.743], ["Cu", 1.607, 7.206, 12.826], ["Cu", 7.893, 1.696, 12.892], ["Cu", 1.936, 4.728, 13.174], ["Cu", 4.756, 10.216, 13.281], ["Cu", 5.121, 7.745, 13.317], ["Cu", 2.279, 2.227, 13.399], ["Cu", 5.445, 5.24, 13.601], ["Cu", 8.614, 8.232, 13.793], ["Cu", 6.162, 0.229, 13.839], ["Cu", 5.789, 2.749, 13.862], ["Cu", 8.961, 5.753, 14.037], ["Cu", 3.009, 8.759, 14.243], ["Cu", 9.293, 3.255, 14.322], ["Cu", 0.533, 0.749, 14.374], ["Cu", 3.354, 6.273, 14.478], ["Cu", 6.512, 9.283, 14.773], ["Cu", 3.682, 3.779, 14.784], ["Cu", 4.037, 1.283, 14.895], ["Cu", 6.859, 6.779, 14.928]], "upper_crystal": {"fills_the_heights_above_A": 15.074, "vectors_A": [[9.1162, 0.0, 0.0], [2.1037, 10.5187, 0.0], [0.3506, -2.5011, 0.1192]], "atoms_A": [["Cu", 6.852, 6.786, 15.014]]}}, "notes_on_the_results": {"doubts": ["Atoms in the middle between the two boundaries lie up to 0.2 Å from the crystal's sites, so the junction is strained where it meets the perfect crystals, and a longer cell may give other values.", "In r²SCAN, PBEsol and LAK: a crystal's potential in the slab strays from its bulk's by over 0.15 eV somewhere, so the slab may be too short."]}, "run_times": ["relaxations of the guest in the boundary's holes, on the learned potential PET-MAD (251 atoms): 463 s on 32 vCPUs (Intel Xeon).", "r²SCAN relaxation of the boundary with its guest, in our DFT code (251 atoms): 15 s on one H100.", "r²SCAN single points of the grains' perfect crystals, in our DFT code, 2 runs (1 atoms): 8 to 14 s each on one H200.", "r²SCAN relaxation of the clean boundary, in our DFT code (249 atoms): 11 s on one H200.", "relaxations of the guest in the perfect crystal's holes, on the learned potential PET-MAD (145 atoms): 55 s on 32 vCPUs (Intel Xeon).", "r²SCAN relaxation of the guest in the perfect crystal, in our DFT code, 3 runs (144 to 145 atoms): 13 to 20 s each on one H200.", "r²SCAN single point of the perfect supercell, in our DFT code (144 atoms): 45 s on 16 vCPUs (AMD EPYC).", "r²SCAN single point of the guest in the perfect crystal, in our DFT code (145 atoms): 87 s on one H200.", "r²SCAN single point of the perfect supercell, in our DFT code (144 atoms): 127 s on one H200.", "PBEsol relaxation of the bulk, in our DFT code (1 atoms): 6 s on 16 vCPUs (AMD EPYC).", "PBEsol single point of the guest in the perfect crystal, in our DFT code (145 atoms): 83 s on one H200.", "PBEsol single point of the perfect supercell, in our DFT code (144 atoms): 35 s on one H200.", "RPBE relaxation of the bulk, in our DFT code (1 atoms): 6 s on 16 vCPUs (AMD EPYC).", "RPBE single point of the guest in the perfect crystal, in our DFT code (145 atoms): 66 s on one H200.", "RPBE single point of the perfect supercell, in our DFT code (144 atoms): 41 s on one H200.", "r²SCAN single point of the bicrystal with its guests, in our DFT code (251 atoms): 80 s on one H100.", "PBEsol single point of the bicrystal with its guests, in our DFT code (251 atoms): 53 s on one H100.", "PBEsol single points of the grains' perfect crystals, in our DFT code (1 atoms): 14 s on one H200.", "RPBE single point of the bicrystal with its guests, in our DFT code (251 atoms): 62 s on one H100.", "RPBE single points of the grains' perfect crystals, in our DFT code (1 atoms): 12 s on one H200.", "r²SCAN single point of the bicrystal, in our DFT code (249 atoms): 128 s on one H200.", "PBEsol single point of the bicrystal, in our DFT code (249 atoms): 43 s on one H200.", "RPBE single point of the bicrystal, in our DFT code (249 atoms): 45 s on one H200.", "r²SCAN transmission in our DFT code (379 atoms): 271 s on one H100.", "PBEsol transmission in our DFT code (379 atoms): 251 s on one H100.", "LAK transmission in our DFT code (379 atoms): 287 s on one H100.", "r²SCAN transmission in our DFT code (378 atoms): 236 s on one H200.", "PBEsol transmission in our DFT code (378 atoms): 226 s on one H200.", "LAK transmission in our DFT code (378 atoms): 264 s on one H200.", "r²SCAN relaxation of the boundary with its guests taken out again, in our DFT code (249 atoms): 17 s on one H100."]}